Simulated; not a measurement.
{"formula": "RhPtAgSn", "space_group": "F-43m", "property": "Bader charges", "method": {"name": "r²SCAN, with Bader's analysis of the density", "program": "our DFT code", "known_error": "In our tests on over 100 crystals, our DFT code's and VASP's mean charges of an element differed by 0.01 e in the median, and by about 0.3 e at most, in perchlorates, where our DFT code's match a calculation with all the electrons."}, "notes": ["A Bader charge is not an oxidation state: in a salt it's usually smaller, and in an alloy it also counts how the atoms share the space.", "Our own script averages the atoms' charges, and gives any maximum of the density on a bond between two like atoms of a non-metal or metalloid to those atoms.", "Electrons between the atoms, as in an electride, count as an atom's unless the density has a maximum there.", "The values leave out spin–orbit coupling."], "structure": {"cell": {"a": 6.4}, "sites": [["Rh", "4a", 0, 0, 0], ["Pt", "4b", 0.5, 0.5, 0.5], ["Ag", "4c", 0.25, 0.25, 0.25], ["Sn", "4d", 0.75, 0.75, 0.75]], "relaxed_in": "r²SCAN", "starting_structure": "a calculated one from the Alexandria database"}, "values": {"mean_charges_e": {"Rh": -0.34, "Pt": -0.7, "Ag": 0.13, "Sn": 0.91}, "mean_basin_volumes_Å3": {"Rh": 16.7, "Pt": 19.0, "Ag": 14.7, "Sn": 15.2}}, "ground_state": {"method": "r²SCAN", "program": "our DFT code", "energy_above_hull_meV_per_atom": 83, "magnetic_order": "none"}, "run_times": {"this_property": ["Our DFT code, r²SCAN single point with Bader charges (4 atoms, 15×15×15 k-mesh): 17 s on 4 vCPUs (Intel Xeon)."]}}